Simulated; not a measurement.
{"material": "amorphous SiO₂/largely crystalline HfO₂ with an oxide layer of 50% Eu and 50% Zr", "family": "dipole layers between amorphous silica and largely crystalline hafnia", "design": {"dopant": "Zr", "codopant": "Eu", "share": 50}, "added_cations_1e14_per_cm2": {"Eu": 3.63, "Zr": 3.63}, "method": "Learned potentials made this structure. NEP89 quenched the two films, and PET-MAD relaxed them, and then, with every mass set to 25 u, melted the middle of the stack at 5000 K, held it at 3200 K for 4.5 ps, cooled it to 1400 K in 9 ps and then to 100 K, and relaxed it. r²SCAN in VASP at 420 eV (PAW, Γ point, dipole correction) then relaxed it for up to 12 steps, towards 0.12 eV/Å. Atoms tagged 0 stayed where the potentials put them, and those tagged 2 moved as one body. A threshold shift is the vacuum step of a blank, which is the same stack with a layer of HfO₂, less this stack's. The learned potential is poor for open 4f shells, so it melted Y in place of Eu, and only the DFT relaxation tells the two apart. There Eu is trivalent, with its 4f electrons held in the core, so their levels are left out of the gap. Our DFT code has no PAW file of Eu, Gd or Yb with 4f in the core, so VASP calculated these cells. The undoped ones are our DFT code's.", "check_against_measurements": "This method missed its check: for six elements, differences between mean shifts were 0.32 V off, where 0.25 was allowed and predicting no change gives 0.44. That supports a large change's direction, and not its size. The other quantities are unchecked. No measured shift was compared for Eu. No measured shift was compared for Zr.", "limits": "There is no silicon channel, gate metal or fixed charge, and the layer was put at the interface by hand. The potentials have no explicit long-range electrostatics. PET-MAD's energies favour large dipoles more than r²SCAN's do, so it probably exaggerates differences between layers. The slab's free faces can set its gap. The melt's height is fixed by an assumed volume for each oxide, which the added thickness mostly repeats.", "note": "This is one small glass. Its step scatters from glass to glass by 0.6 to 1.2 V, depending on the layer, so only the mean of many is a prediction. A state's shares are of its weight inside VASP's PAW spheres, and another division would give other shares.", "zero_of_the_shifts": "The blank only adds HfO₂ to HfO₂, which should shift nothing, yet its vacuum step lies 0.26 ± 0.05 V from that of the stack with no layer, for an unknown cause. So the zero of these shifts is unsure by about that much, and those from the blank were mostly more negative than the measured ones.", "threshold_shift_of_all_cells_V": {"mean": -0.274, "standard_error": 0.07, "cells": 127, "mean_from_the_stack_with_no_layer": -0.013}, "r2SCAN": {"vacuum_step_hafnia_less_silica_eV": -0.417, "slab_gap_eV": 4.072, "highest_filled_state_shares": {"O": 0.93, "Si": 0.0, "Hf": 0.07, "Eu": 0.0, "Zr": 0.0}, "lowest_empty_state_shares": {"O": 0.11, "Si": 0.01, "Hf": 0.32, "Eu": 0.12, "Zr": 0.45}, "threshold_shift_V": -1.263, "largest_force_left_eV_per_angstrom": 0.276, "dopants": {"Eu": {"effective_coordination_number": 4.81, "oxygen_bond_angstrom": 2.266, "share_of_its_oxygens_on_Si": 0.74, "share_of_its_oxygens_on_Hf": 0.37}, "Zr": {"effective_coordination_number": 5.34, "oxygen_bond_angstrom": 2.07, "share_of_its_oxygens_on_Si": 0.22, "share_of_its_oxygens_on_Hf": 0.72}}, "Si_O_Si_bridges": 39, "oxygens_on_one_Si": 18, "O_O_bonds": 0}, "structure_from_the_learned_potentials": {"cell_angstrom": [10.5, 10.5, 29.0], "elements": "O O Si O O Si O Si Si O O O Si O O O O O O O O O O Si O O O O O Si Si O Si Si O O O O Si O O O O Si Si O Si Si Si O O Si Si O Si O O O Si O O O Si O Si O O Si O O O Si O O Hf O O O Hf O Hf O O O O O O Hf O O Hf O O O O O Hf O Hf O Hf O Hf O Hf Hf O Hf Hf Hf O Hf O O Hf O O Hf O Hf O Hf O O O O O O O O Hf Hf O Hf O O O O Hf O Hf O O O Eu O Zr Eu O O O O Zr O Eu O Eu O Zr O O O Zr O O O", "tags": "1011100100000111101111000110011001011110001000101000001011010010000110101212212112111221121111211222112222122221212121221122122111121112222112121111111111111111111111", "positions_angstrom": [[6.553, 7.036, 11.003], [4.267, 9.809, 8.722], [3.06, 1.445, 11.855], [5.25, 3.72, 15.487], [1.779, 1.168, 12.795], [1.011, 0.326, 6.674], [6.202, 9.382, 6.801], [8.369, 9.116, 13.077], [4.406, 6.244, 7.143], [1.91, 1.123, 5.573], [3.037, 5.492, 7.534], [6.726, 3.792, 5.113], [10.164, 8.204, 6.562], [1.099, 6.379, 9.928], [9.935, 2.598, 13.285], [5.946, 10.164, 14.763], [8.675, 3.861, 11.283], [7.624, 4.59, 7.532], [2.367, 8.789, 10.135], [7.14, 1.688, 11.349], [3.328, 3.01, 11.531], [2.971, 0.784, 10.385], [8.337, 10.475, 7.792], [10.288, 6.881, 9.103], [7.386, 8.302, 8.84], [1.838, 3.951, 9.263], [8.034, 9.137, 11.46], [5.408, 3.419, 7.395], [9.9, 5.67, 8.097], [5.54, 8.654, 14.273], [6.859, 3.933, 15.545], [10.489, 1.35, 7.38], [3.357, 1.663, 6.1], [1.7, 4.986, 10.486], [8.288, 2.269, 6.46], [3.597, 4.803, 13.571], [3.265, 5.384, 11.024], [7.186, 5.269, 14.652], [7.732, 7.935, 10.375], [9.252, 4.658, 5.61], [2.946, 2.609, 7.38], [0.332, 9.541, 5.948], [9.722, 8.31, 13.36], [2.288, 4.052, 7.709], [7.985, 3.82, 6.141], [8.599, 2.178, 9.096], [7.769, 2.757, 10.378], [4.647, 9.438, 7.18], [2.76, 10.067, 9.298], [0.233, 6.815, 5.926], [1.908, 10.267, 7.898], [6.268, 4.406, 8.384], [8.918, 1.454, 7.698], [4.84, 5.424, 5.777], [3.847, 4.403, 15.103], [10.433, 8.205, 8.176], [0.788, 4.337, 11.653], [6.601, 3.769, 9.798], [7.622, 9.087, 7.455], [9.125, 7.059, 10.246], [4.16, 0.255, 6.327], [5.475, 5.844, 8.352], [9.91, 3.943, 12.429], [4.175, 7.852, 6.933], [10.364, 5.351, 6.565], [8.543, 8.26, 6.402], [1.026, 4.237, 6.708], [4.045, 4.331, 12.076], [5.622, 4.323, 12.184], [4.233, 2.712, 5.183], [7.491, 2.603, 14.825], [5.255, 3.833, 5.798], [5.856, 9.712, 17.904], [6.559, 0.634, 23.826], [6.174, 2.411, 19.753], [6.562, 4.133, 23.836], [1.308, 0.632, 23.827], [0.064, 0.738, 20.204], [2.603, 9.374, 23.458], [5.209, 7.893, 15.661], [6.61, 9.505, 19.766], [9.329, 2.381, 22.067], [5.14, 0.536, 20.136], [2.63, 3.32, 15.402], [3.279, 9.046, 17.869], [9.0, 7.633, 23.879], [6.607, 5.88, 21.875], [1.184, 2.325, 19.643], [5.136, 4.112, 20.255], [6.604, 9.383, 21.869], [1.8, 5.889, 19.675], [0.124, 9.39, 17.9], [0.321, 7.27, 19.972], [9.377, 5.218, 13.313], [6.608, 2.39, 21.873], [0.647, 6.014, 15.137], [9.332, 0.419, 18.588], [1.356, 5.878, 21.875], [2.606, 2.377, 23.46], [6.56, 7.634, 23.828], [3.93, 7.138, 17.453], [7.678, 0.885, 19.606], [7.855, 9.38, 23.453], [4.076, 9.376, 22.067], [10.442, 0.631, 22.353], [7.856, 2.379, 23.457], [1.851, 8.83, 15.308], [7.856, 5.88, 23.46], [2.604, 5.875, 23.462], [10.441, 7.63, 22.354], [3.749, 7.627, 23.885], [1.755, 9.914, 16.908], [3.754, 4.126, 23.887], [10.113, 5.547, 17.498], [5.19, 7.628, 22.357], [10.066, 2.366, 18.34], [4.078, 5.878, 22.074], [9.532, 1.843, 15.125], [1.307, 7.627, 23.83], [10.444, 4.131, 22.357], [2.356, 1.089, 18.554], [9.676, 7.488, 18.335], [9.0, 0.628, 23.878], [9.327, 9.382, 22.061], [8.282, 6.23, 19.137], [3.748, 0.622, 23.88], [1.358, 2.387, 21.873], [5.813, 7.724, 20.222], [0.097, 4.183, 20.205], [1.782, 6.622, 17.696], [2.577, 1.439, 14.631], [5.195, 4.13, 22.361], [1.917, 4.072, 18.508], [4.292, 0.526, 18.047], [2.118, 7.248, 12.605], [4.08, 2.38, 22.073], [1.354, 9.378, 21.871], [9.003, 4.128, 23.88], [5.189, 0.628, 22.355], [8.809, 7.438, 16.332], [1.429, 4.82, 16.66], [1.311, 4.13, 23.835], [8.691, 0.584, 16.619], [9.328, 5.88, 22.071], [7.342, 9.208, 16.346], [10.221, 3.628, 15.833], [6.246, 5.81, 19.597], [6.466, 1.28, 13.333], [3.376, 5.578, 16.094], [5.349, 2.16, 17.986], [4.194, 1.225, 13.079], [7.168, 8.175, 13.823], [9.124, 5.587, 15.52], [8.404, 0.094, 13.748], [7.307, 5.584, 12.418], [7.499, 3.879, 19.611], [3.692, 7.66, 11.31], [5.681, 6.275, 17.793], [0.974, 7.648, 14.009], [7.801, 4.267, 16.826], [4.661, 8.546, 12.966], [0.855, 0.942, 15.551], [9.138, 4.216, 18.69], [3.626, 6.469, 19.398], [3.476, 0.553, 16.141], [8.276, 8.998, 18.69]]}, "structure_after_r2SCAN": {"cell_angstrom": [10.5, 10.5, 29.0], "elements": "O O Si O O Si O Si Si O O O Si O O O O O O O O O O Si O O O O O Si Si O Si Si O O O O Si O O O O Si Si O Si Si Si O O Si Si O Si O O O Si O O O Si O Si O O Si O O O Si O O Hf O O O Hf O Hf O O O O O O Hf O O Hf O O O O O Hf O Hf O Hf O Hf O Hf Hf O Hf Hf Hf O Hf O O Hf O O Hf O Hf O Hf O O O O O O O O Hf Hf O Hf O O O O Hf O Hf O O O Eu O Zr Eu O O O O Zr O Eu O Eu O Zr O O O Zr O O O", "tags": "1011100100000111101111000110011001011110001000101000001011010010000110101212212112111221121111211222112222122221212121221122122111121112222112121111111111111111111111", "positions_angstrom": [[6.491, 6.914, 10.915], [4.267, 9.809, 8.722], [2.831, 1.297, 11.844], [5.085, 3.498, 15.354], [1.583, 0.774, 12.718], [1.011, 0.326, 6.674], [6.202, 9.382, 6.801], [8.202, 8.993, 13.061], [4.406, 6.244, 7.143], [1.91, 1.123, 5.573], [3.037, 5.492, 7.534], [6.726, 3.792, 5.113], [10.164, 8.204, 6.562], [1.104, 6.35, 9.906], [9.937, 2.468, 13.247], [5.725, 10.088, 14.726], [8.592, 3.68, 11.294], [7.624, 4.59, 7.532], [2.294, 8.75, 10.053], [7.011, 1.509, 11.185], [2.918, 2.914, 11.637], [2.915, 0.763, 10.332], [8.337, 10.475, 7.792], [10.288, 6.881, 9.103], [7.386, 8.302, 8.84], [1.784, 3.913, 9.236], [7.885, 9.056, 11.451], [5.408, 3.419, 7.395], [9.9, 5.67, 8.097], [5.294, 8.607, 14.173], [6.68, 3.788, 15.414], [10.489, 1.35, 7.38], [3.357, 1.663, 6.1], [1.634, 4.926, 10.476], [8.288, 2.269, 6.46], [3.497, 4.758, 13.538], [3.217, 5.232, 10.993], [6.981, 5.146, 14.55], [7.68, 7.858, 10.358], [9.252, 4.658, 5.61], [2.946, 2.609, 7.38], [0.332, 9.541, 5.948], [9.518, 8.115, 13.308], [2.288, 4.052, 7.709], [7.985, 3.82, 6.141], [8.599, 2.178, 9.096], [7.694, 2.648, 10.347], [4.647, 9.438, 7.18], [2.742, 10.039, 9.274], [0.233, 6.815, 5.926], [1.908, 10.267, 7.898], [6.268, 4.406, 8.384], [8.918, 1.454, 7.698], [4.84, 5.424, 5.777], [3.676, 4.206, 15.033], [10.433, 8.205, 8.176], [0.654, 4.327, 11.607], [6.598, 3.781, 9.807], [7.622, 9.087, 7.455], [9.107, 7.032, 10.23], [4.16, 0.255, 6.327], [5.475, 5.844, 8.352], [9.836, 3.817, 12.41], [4.175, 7.852, 6.933], [10.364, 5.351, 6.565], [8.543, 8.26, 6.402], [1.026, 4.237, 6.708], [3.862, 4.134, 12.082], [5.437, 3.911, 12.168], [4.233, 2.712, 5.183], [7.378, 2.509, 14.658], [5.255, 3.833, 5.798], [5.602, 9.449, 17.731], [6.312, 0.379, 23.617], [5.942, 2.171, 19.567], [6.315, 3.878, 23.627], [1.061, 0.377, 23.618], [-0.153, 0.508, 20.03], [2.356, 9.119, 23.249], [4.792, 7.734, 15.424], [6.356, 9.256, 19.582], [9.082, 2.126, 21.858], [4.886, 0.292, 19.946], [2.443, 3.13, 15.246], [3.022, 8.844, 17.743], [8.754, 7.378, 23.67], [6.36, 5.625, 21.666], [0.948, 2.111, 19.468], [4.895, 3.856, 20.058], [6.357, 9.128, 21.66], [1.61, 5.683, 19.515], [-0.142, 9.189, 17.766], [0.093, 7.045, 19.817], [9.218, 5.069, 13.262], [6.361, 2.135, 21.664], [0.503, 5.828, 15.018], [9.09, 0.216, 18.485], [1.109, 5.623, 21.666], [2.359, 2.122, 23.251], [6.313, 7.38, 23.619], [3.718, 6.963, 17.286], [7.419, 0.64, 19.456], [7.608, 9.125, 23.244], [3.829, 9.121, 21.858], [10.195, 0.376, 22.144], [7.609, 2.124, 23.248], [1.578, 8.678, 15.208], [7.609, 5.625, 23.251], [2.358, 5.62, 23.253], [10.194, 7.375, 22.145], [3.502, 7.372, 23.676], [1.499, 9.735, 16.831], [3.507, 3.871, 23.678], [9.925, 5.366, 17.376], [4.943, 7.373, 22.148], [9.845, 2.138, 18.198], [3.831, 5.623, 21.865], [9.356, 1.681, 15.048], [1.061, 7.372, 23.621], [10.198, 3.876, 22.148], [2.11, 0.867, 18.372], [9.445, 7.283, 18.214], [8.754, 0.373, 23.669], [9.08, 9.127, 21.852], [8.049, 6.008, 18.972], [3.502, 0.367, 23.671], [1.111, 2.132, 21.664], [5.568, 7.482, 20.027], [-0.135, 3.936, 20.032], [1.574, 6.432, 17.559], [2.341, 1.225, 14.561], [4.948, 3.875, 22.152], [1.707, 3.866, 18.373], [4.067, 0.276, 17.899], [2.055, 7.13, 12.526], [3.834, 2.125, 21.864], [1.107, 9.124, 21.662], [8.757, 3.874, 23.671], [4.943, 0.373, 22.146], [8.668, 7.26, 16.198], [1.233, 4.628, 16.539], [1.064, 3.875, 23.626], [8.478, 0.474, 16.524], [9.082, 5.626, 21.862], [7.22, 9.09, 16.191], [10.045, 3.46, 15.764], [5.997, 5.572, 19.391], [6.241, 1.196, 13.213], [3.2, 5.332, 16.061], [5.135, 1.896, 17.802], [3.97, 1.18, 13.061], [6.955, 8.117, 13.803], [8.954, 5.429, 15.414], [8.272, -0.032, 13.746], [7.122, 5.33, 12.292], [7.247, 3.63, 19.373], [3.653, 7.566, 11.192], [5.471, 6.089, 17.581], [0.817, 7.464, 13.889], [7.619, 4.1, 16.693], [4.564, 8.687, 12.766], [0.632, 0.778, 15.503], [8.92, 4.01, 18.527], [3.432, 6.237, 19.212], [3.245, 0.326, 16.009], [8.044, 8.788, 18.556]]}, "run_times": ["melt and quench of 2 cells with the learned potential PET-MAD, 64 runs (166 atoms): 3,130 to 5,239 s each on 4 vCPUs (AMD EPYC, Intel Xeon).", "r²SCAN relaxation in VASP, 128 runs (166 atoms): 823 to 12,157 s each on 16 vCPUs (AMD EPYC, Intel Xeon).", "HSE06 single point in VASP, 4 runs (166 atoms): 1,653 to 2,322 s each on 16 vCPUs (AMD EPYC, Intel Xeon)."]}